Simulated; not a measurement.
{"formula": "CaMo2O4", "space_group": "Pnma", "property": "band gap and magnetic moments under pressure", "method": {"name": "r²SCAN+U (U = 2.7 eV on Mo), from cells of slightly less and more volume with the shape and atoms relaxed, at 0 K", "program": "dft", "known_error": "In our tests of r²SCAN on nine mostly stiff crystals without moments, the gap's dE/d ln V was on average 1.0 eV from the measured one and its dE/dP 7 meV per GPa, though a soft crystal's error per GPa can be many times that, and those tests say nothing of a magnet's slopes."}, "notes": ["The remaining notes are on the crystal's structure and ground state.", "The gap in r²SCAN+U may be too narrow, but a U on Mo or W can also open a gap in a crystal that is really a metal.", "r²SCAN+U can choose the wrong magnetic order, or give one to a crystal that really has none."], "caution": "The crystal's structure or ground state is in some doubt; see the notes after the results.", "structure": {"cell": {"a": 9.511, "b": 3.102, "c": 11.322}, "sites": [["Ca", "4c", 0.2396, 0.25, 0.1564], ["Mo", "4c", 0.0604, 0.25, 0.3844], ["Mo", "4c", 0.0876, 0.25, 0.8985], ["O", "4c", 0.0897, 0.25, 0.5742], ["O", "4c", 0.297, 0.25, 0.8229], ["O", "4c", 0.3792, 0.25, 0.5305], ["O", "4c", 0.4722, 0.25, 0.2839]], "relaxed_in": "r²SCAN+U (U = 2.7 eV on Mo)", "starting_structure": "a calculated one from the Materials Project"}, "values": {"gap_slope_with_pressure_meV_per_GPa": -8.3, "gap_slope_with_log_volume_eV": 1.37, "least_direct_gap_slope_with_log_volume_eV": 1.37, "log_moment_slope_with_log_volume": 0.35, "hydrostatic_bulk_modulus_GPa": 166}, "ground_state": {"method": "r²SCAN+U", "program": "dft", "energy_above_hull_meV_per_atom": 0, "band_gap_eV": 3.38, "magnetic_order": "antiferromagnetic"}, "notes_on_the_results": {"notes": ["With 2% less and more volume (steps of 0.02 in ln V), and the shape and atoms relaxed, in the same magnetic order, the pressure changes by +3.45 and −3.18 GPa, which is a bulk modulus of 166 GPa. Each 1% of volume changes a by 0.38%, b by 0.39% and c by 0.23%.", "The r²SCAN+U gap changes by −29 meV when squeezed and by +26 meV when stretched, so dE/d ln V is 1.37 eV and dE/dP is −8.3 meV per GPa.", "The gap stays direct, so the least direct gap has nearly the same slope.", "The integral of the spin density's size, which is 0.81 μB per atom, changes by −0.71% when squeezed and by +0.68% when stretched, so d ln m/d ln V is 0.35.", "The remaining notes are on the crystal's structure and ground state.", "The lowest calculated mixture of competing phases rests on the fitted energy of Mo, with which that metal's compounds are usually off by 0.1 eV for each of its atoms, and seldom by over 0.3. Alloys and other metal-rich compounds of Mo are left out in r²SCAN+U, and one of them might lower the mixture.", "In its magnetic order, a distortion shifts atoms by up to 0.03 Å, which is averaged out in the structure that is given.", "A U works against bonds between atoms of Mo or W, and favours moments in their place. In this crystal, atoms of Mo or W have moments, and their polyhedra share edges or faces. Not all such neighbours really bond. But if these do, their moments, their couplings and the gap may be false, and a form with shorter bonds may be more stable. An oxide may also seem much more stable than it is: of 36 with such moments, the U lowered the energy above the hull in 28, and by over 100 meV per atom in 11."]}, "run_times": {"this_property": ["r²SCAN+U relaxation in a fixed cell, 7 runs (56 atoms, 60 k-points, spin-polarised): from 84 s (4 steps) to 4.0 min (5 steps) on 16 vCPUs (Intel Xeon), summing to 16 min.", "r²SCAN+U single point with band energies, 3 runs (56 atoms, 60 k-points, bands at 60 k-points, spin-polarised): 1.7 to 3.5 min each on 16 vCPUs (Intel Xeon), summing to 7.3 min.", "Together these used 6.3 vCPU-hours."]}}